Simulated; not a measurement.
{"formula": "LiCaAlH6", "space_group": "P-31c", "property": "Bader charges", "method": {"name": "r²SCAN, with Bader's analysis of the density", "program": "our DFT code", "known_error": "In our tests on over 100 crystals, our DFT code's and VASP's mean charges of an element differed by 0.01 e in the median, and by about 0.3 e at most, in perchlorates, where our DFT code's match a calculation with all the electrons."}, "notes": ["A Bader charge is not an oxidation state: in a salt it's usually smaller, and in an alloy it also counts how the atoms share the space.", "Our own script averages the atoms' charges, and gives any maximum of the density on a bond between two like atoms of a non-metal or metalloid to those atoms.", "The remaining notes are on the crystal's structure and ground state.", "The gap in r²SCAN is typically 20 to 30% too narrow, by our tests."], "values": {"mean_charges_e": {"Li": 0.87, "Ca": 1.57, "Al": 2.37, "H": -0.8}, "mean_basin_volumes_Å3": {"Li": 3.3, "Ca": 14.2, "Al": 4.4, "H": 11.8}}, "structure": {"cell": {"a": 4.795, "c": 9.342}, "sites": [["Li", "2c", "1/3", "2/3", 0.25], ["Ca", "2b", 0, 0, 0], ["Al", "2d", "2/3", "1/3", 0.25], ["H", "12i", 0.026, 0.3835, 0.6436]], "relaxed_in": "r²SCAN", "starting_structure": "a calculated one from the Alexandria database"}, "ground_state": {"method": "r²SCAN", "program": "our DFT code", "energy_above_hull_meV_per_atom": 10, "magnetic_order": "none"}, "run_times": {"this_property": ["Our DFT code, r²SCAN single point with Bader charges (18 atoms, 256 k-points): 14 s on 4 vCPUs (Intel Xeon)."]}}